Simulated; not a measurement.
{"step": "Ge–H → H in one of that atom's back bonds", "site": "a dangling bond on Ge, backed by three Ge", "place": "1.5 Å into the Ge from interface 2, Ge(001) under GeO₂", "stack": "GeO₂ on Ge(001)", "series": ["the step X–H → H in one of that atom's back bonds (X is the site's own atom), at the dangling bonds in a stack of GeO₂ on Ge(001)"], "model": "The clean cell has 193 atoms and is 11.4 × 11.4 Å in the plane. It repeats 18 Å of Ge and 11 Å of amorphous GeO₂, with no vacuum. In the plane the Ge has r²SCAN's lattice constant (a = 5.677 Å). The film is one small, fully bonded network of about 3.6 g/cm³, which stands in for the glass. The channel's atoms with one, two and three bonds to O number 4, 4 and 0 at interface 1, and 1, 4 and 3 at interface 2. The cell is one of 48 networks that were annealed by switching bonds under a model of springs, with six H atoms on chosen sorts of site. The learned potential PET-MAD relaxed the lowest, and r²SCAN chose among eight for a low energy, a clean gap, a small field in the channel and a usual density. The cell was aged until 47 anneals and pushes with PET-MAD proposed nothing that r²SCAN put 0.01 eV lower. r²SCAN then relaxed its atoms and its period. A real interface has many local structures, and this is only one.", "method": "Plane-wave PAW DFT in our DFT code, with waves that fade out about a cutoff of 510 eV and end at 561, the one k-point (¼, ¼, ¼) and 0.01 eV of Gaussian smearing. A model of springs sketched routes for this step, with its possible partners and the sides from which they meet. A learned potential followed those, and proposed 3 routes. The meta-GGA r²SCAN took a single point at each one's top, and relaxed the ends of each, with all atoms free in a fixed lattice. It ran a climbing-image nudged elastic band of five inner images on 2 of them, and the one with about the lowest top is given, with a preference for the named bonds and for low ends. The screened hybrid HSE06 then relaxed that route's ends and band again. The values in the double range-separated hybrid HISS are single points on HSE06's structures. The values in the GGA RPBE are single points on r²SCAN's structures. The periodic images of each stage's fitted dipole are removed by this study's own model of layered dielectrics. Every functional's start, top and end were solved with a search for lower electronic states. This is one step at one site of one model, and another mechanism can be lower. The energies have no vibrations, tunnelling or temperature.", "known_errors": "Against 10 measured activation energies of H₂'s reaction with dangling bonds and of the H's loss, with zero-point terms, HSE06 was 0.35 eV off on average (16% of their size). That missed our marks, but beat predicting no change between like cases. The others' mean misses were: HISS 0.36 eV (17%), r²SCAN 0.39 eV (18%). At the Si and Ge of a channel, its barriers counted from H₂ in the gas were on average 0.33 eV too low (21%), and its energies to free an H atom 0.48 eV too high (18%). Some of the measured barriers count from H₂ dissolved in the oxide, which could move that first error by 0.1 eV (6%) either way. Those are all in Si, SiGe, SiC or SiO₂, and no other material's, passivant's or step's energy was checked. In 162 cases drawn at random, a wider search from another seed found a top over 0.1 eV lower in r²SCAN for 11, by up to 1.05 eV (65% of its barrier). In 124 cases, VASP's r²SCAN barrier on the same structures differed by 0.01 eV on average (0.9%).", "conventions": "The reaction energy is the end's less the start's. Each is this route's own local minimum, with the reactants or the products side by side, and their lowest form can lie well under it. Atoms keep their numbers in the clean stack, but for added ones and the site's own H, which follow those, and z runs across the layers. Each near atom is given in one periodic image, so a bond may cross the cell's edge. An IAO charge is an atom's charge in our DFT code's intrinsic atomic orbitals.", "bonds_in_HSE06": {"broken": ["Ge6–Ge16"], "formed": ["Ge16–H194"]}, "barrier_eV": {"HSE06": 1.48, "HISS": 1.69, "r²SCAN": 1.39, "RPBE": 1.17}, "reverse_barrier_eV": {"HSE06": 0.33, "HISS": 0.34, "r²SCAN": 0.26, "RPBE": 0.28}, "reaction_energy_eV": {"HSE06": 1.15, "HISS": 1.35, "r²SCAN": 1.13, "RPBE": 0.9}, "agreement_of_the_functionals": {"spread_of_the_barrier": "0.52 eV, or 35% of HSE06's barrier", "all_give_the_reaction_energy_one_sign": true}, "paths": {"HSE06": {"distance_along_it_angstrom": [0.0, 0.67, 1.31, 1.97, 2.65, 3.42, 4.04], "uncorrected_energy_eV": [0.0, 0.19, 1.06, 1.47, 1.42, 1.24, 1.15], "lengths_angstrom": {"Ge6–Ge16": [2.42, 2.41, 2.67, 3.09, 3.3, 3.09, 2.8], "Ge16–H194": [3.14, 2.74, 2.17, 1.76, 1.62, 1.61, 1.67]}}, "r²SCAN": {"distance_along_it_angstrom": [0.0, 0.59, 1.3, 1.95, 2.61, 3.33, 3.99], "uncorrected_energy_eV": [0.0, 0.14, 1.04, 1.39, 1.35, 1.22, 1.13], "lengths_angstrom": {"Ge6–Ge16": [2.42, 2.41, 2.69, 3.1, 3.3, 3.13, 2.8], "Ge16–H194": [3.14, 2.8, 2.17, 1.78, 1.64, 1.61, 1.68]}}}, "hydrogen's_vibrations_in_r²SCAN": {"moving_atoms_with_all_others_held": ["H194"], "harmonic_modes_per_cm": {"start": [547, 585, 2106], "top": [499, 580, 1696], "end": [406, 1120, 1374]}, "note": "The top's unstable mode needs atoms that are held here, so it isn't among these, and the top's zero-point term keeps a mode too many.", "zero_point_energy_to_add_eV": {"barrier": {"H": -0.029, "D": -0.02}, "reverse_barrier": {"H": -0.008, "D": -0.005}, "reaction_energy": {"H": -0.021, "D": -0.015}}}, "rates": {"about": "Estimates as (kT/h) exp(−barrier/kT), with any zero-point term above, and with no entropy or tunnelling. They are for atoms that already lie as at that end, so the supply of a reactant isn't in them. A barrier under 0.15 eV has none, nor has a path with no top between its ends, or an end that is held or that lies over a dip. The isotope ratio is from the harmonic partition functions of the modes above. An error of 0.1 eV is a factor of 18 at 125 °C, and of 6 at 400 °C.", "forward at 125 °C": {"log10_per_second": {"HSE06": -5.4, "HISS": -8.1, "r²SCAN": -4.3, "RPBE": -1.5}, "spread_in_decades": 6.6, "rate_over_that_with_D_for_every_moving_H": 1.3}, "forward at 400 °C": {"log10_per_second": {"HSE06": 2.3, "HISS": 0.7, "r²SCAN": 3.0, "RPBE": 4.6}, "spread_in_decades": 3.9, "rate_over_that_with_D_for_every_moving_H": 1.1}, "reverse at 125 °C": {"log10_per_second": {"HSE06": 8.8, "HISS": 8.7, "r²SCAN": 9.7, "RPBE": 9.5}, "spread_in_decades": 1.0, "rate_over_that_with_D_for_every_moving_H": 1.0}, "reverse at 400 °C": {"log10_per_second": {"HSE06": 10.7, "HISS": 10.7, "r²SCAN": 11.3, "RPBE": 11.1}, "spread_in_decades": 0.6, "rate_over_that_with_D_for_every_moving_H": 1.0}}, "electrons_in_HSE06": {"gap of Ge, eV": 0.67, "start": {"iao_charges": {"H194": -0.04, "Ge6": -0.02, "Ge16": -0.06}}, "top": {"iao_charges": {"H194": -0.04, "Ge6": 0.01, "Ge16": 0.03}, "localised orbitals over the valence edge of Ge": [{"eV": -0.78, "spin": "both", "filling": 1.0, "largest_shares": {"Ge6": 0.13, "Ge9": 0.06, "Ge16": 0.04, "H194": 0.03}}]}, "end": {"iao_charges": {"H194": -0.02, "Ge6": -0.06, "Ge16": 0.07}}}, "ends_in_HSE06": {"start": [{"atom": "H194", "bonds_angstrom": {"Ge6": 1.529}}, {"atom": "Ge6", "bonds_angstrom": {"H194": 1.529, "Ge16": 2.417, "Ge100": 2.418, "Ge9": 2.432}, "bond_angles_degrees": [103.4, 106.2, 107.8, 108.4, 110.9, 118.9]}, {"atom": "Ge16", "bonds_angstrom": {"Ge24": 2.412, "Ge6": 2.417, "Ge7": 2.417, "Ge21": 2.43}, "bond_angles_degrees": [103.8, 104.9, 106.9, 110.3, 113.1, 117.0]}], "end": [{"atom": "H194", "bonds_angstrom": {"Ge16": 1.674, "Ge6": 1.796}, "bond_angles_degrees": [107.8]}, {"atom": "Ge6", "bonds_angstrom": {"H194": 1.796, "Ge100": 2.492, "Ge9": 2.54}, "bond_angles_degrees": [76.3, 77.3, 103.4]}, {"atom": "Ge16", "bonds_angstrom": {"H194": 1.674, "Ge24": 2.415, "Ge7": 2.419, "Ge21": 2.437}, "bond_angles_degrees": [85.4, 106.8, 111.5, 113.6, 118.0, 120.5]}]}, "near_atoms_in_HSE06_angstrom": {"start": {"H194": [1.12, -0.25, -0.83], "Ge6": [0.15, -1.32, -0.32], "Ge16": [-1.3, -0.09, 1.17], "Ge24": [0.17, 1.36, 2.41], "Ge7": [-2.59, 1.44, -0.2], "O174": [-1.46, 2.56, -1.04], "Ge100": [-1.17, -2.08, -2.2], "Ge11": [1.5, 2.71, 0.81], "Ge9": [1.49, -2.93, 0.91], "O168": [1.67, -0.18, -3.22], "O176": [-2.42, -0.96, -2.74], "Ge3": [3.34, 1.75, -0.57], "Ge17": [2.86, -1.48, 2.34], "Ge21": [-2.78, -1.52, 2.46], "Ge128": [2.57, 1.33, -3.0], "Ge12": [4.25, -0.05, 0.9], "O149": [-0.15, -2.28, -3.62], "O178": [1.32, 2.46, -3.49], "O160": [-1.9, -3.65, -1.88], "Ge116": [0.71, -0.99, -4.44], "Ge32": [-1.37, 2.77, 3.71], "Ge22": [0.03, -4.42, 2.24], "Ge30": [-1.34, -2.99, 3.75], "Ge13": [-4.13, -2.9, 0.98], "Ge5": [-2.84, -4.33, -0.54]}, "top, those over 0.1 Å from the start": {"H194": [0.0, 0.0, 0.0], "Ge6": [0.75, -1.2, -0.8]}, "end, those over 0.1 Å from the start": {"H194": [-0.88, -1.39, 0.49], "Ge6": [0.48, -0.9, -0.59], "Ge16": [-1.42, -0.01, 1.27], "Ge100": [-1.09, -2.04, -2.16], "Ge9": [1.44, -2.82, 0.77], "O160": [-1.81, -3.62, -1.81]}}, "other_routes_in_r²SCAN": ["Its top lies 0.02 eV over the given one's."], "run_times": ["r²SCAN relaxation in our DFT code (193 atoms): 119 s on 16 vCPUs (AMD EPYC).", "r²SCAN single point with a search for lower states in our DFT code, 4 runs (193 atoms): 159 to 360 s each on 16 vCPUs (AMD EPYC, Intel Xeon).", "sketches of the reaction's routes from a model of springs: 4 s on 2 vCPUs (AMD EPYC).", "searches for saddles and their ends with a learned potential, and not DFT (193 atoms): 18 s on one shared H100.", "r²SCAN single point in our DFT code, 3 runs (193 atoms): 119 to 442 s each on 16 vCPUs (Intel Xeon).", "r²SCAN relaxation of a reaction's end in our DFT code, 6 runs (193 atoms): 121 to 462 s each on 16 vCPUs (AMD EPYC, Intel Xeon).", "r²SCAN elastic band in our DFT code, 2 runs (193 atoms): 478 to 860 s each on 32 vCPUs (AMD EPYC, Intel Xeon).", "HSE06 relaxation in our DFT code (193 atoms): 317 s on 32 vCPUs (AMD EPYC).", "HSE06 single point with a search for lower states in our DFT code (193 atoms): 48 s on one H200.", "HSE06 relaxation of a reaction's end in our DFT code, 2 runs (193 atoms): 214 to 411 s each on 32 vCPUs (AMD EPYC, Intel Xeon).", "HSE06 elastic band in our DFT code (193 atoms): 5,400 s on 32 vCPUs (Intel Xeon).", "HSE06 single point with a search for lower states in our DFT code, 3 runs (193 atoms): 43 s each on one H100.", "HISS single point with a search for lower states in our DFT code, 3 runs (193 atoms): 57 to 59 s each on one H100.", "HISS single point with a search for lower states in our DFT code (193 atoms): 60 s on one H200.", "RPBE single point with a search for lower states in our DFT code, 4 runs (193 atoms): 135 to 257 s each on 16 vCPUs (AMD EPYC, Intel Xeon).", "r²SCAN displacements of hydrogen in our DFT code, 3 runs (193 atoms): 274 to 808 s each on 16 vCPUs (AMD EPYC, Intel Xeon)."]}